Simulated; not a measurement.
{"material": "amorphous B₅₆Ca₃₈Al₆ oxide", "nominal_atomic_percent": {"Al": 2.6, "B": 24.24, "Ca": 16.45, "O": 56.71}, "how_its_cells_were_made": "The learned potential PET-MAD-S 1.6 cooled 6 melts of about 98 atoms (starting temperature 2600 to 3300 K) at 71 to 90 K/ps, with its pressure corrected to DFT's, to 45% of their starting temperature, and then to 300 K in a few ps. VASP, in r²SCAN+rVV10 without spin, then relaxed each glass's atoms and volume at 0 K. Springs kept the hot anions from pairing. So fast a quench leaves more disorder than a real glass has, and the composition may really crystallise or unmix.", "cell": "Number 3 of 6. One cell's values scatter about the glass's.", "atoms_in_the_cell": {"Al": 3, "B": 23, "Ca": 16, "O": 55}, "structure": {"method": "A learned potential's quench, last relaxed in r²SCAN+rVV10 by our DFT code.", "cubic_cell_side_angstrom": 10.318, "positions_angstrom": {"Al": [[9.2, 7.31, 9.7], [6.43, 6.65, 7.95], [3.55, 9.8, 3.17]], "B": [[3.57, 0.27, 5.8], [6.51, 1.24, 6.96], [9.51, 5.03, 7.63], [0.0, 8.96, 4.25], [6.83, 8.98, 6.35], [1.29, 5.9, 0.81], [1.7, 1.3, 6.85], [6.39, 4.2, 2.76], [9.2, 2.32, 1.33], [9.2, 9.73, 9.6], [6.35, 7.88, 9.97], [2.04, 7.5, 4.23], [2.92, 0.16, 0.63], [5.2, 9.66, 1.07], [6.55, 0.41, 4.83], [5.21, 5.0, 6.87], [8.12, 1.82, 3.25], [1.73, 4.78, 8.79], [4.98, 1.64, 0.38], [5.32, 4.3, 0.47], [7.09, 6.46, 3.34], [2.21, 4.52, 2.9], [1.73, 9.97, 8.76]], "Ca": [[4.31, 6.63, 1.92], [3.32, 7.03, 9.11], [7.61, 2.6, 9.1], [8.1, 3.79, 5.69], [9.27, 5.12, 2.17], [0.51, 7.42, 6.93], [0.77, 1.6, 3.57], [0.8, 8.69, 1.5], [4.1, 3.1, 8.44], [9.35, 0.38, 6.99], [4.6, 7.45, 5.31], [0.46, 2.54, 9.64], [7.75, 9.33, 2.43], [4.16, 2.93, 4.3], [4.64, 9.99, 8.37], [1.65, 4.44, 6.02]], "O": [[0.88, 1.83, 5.96], [7.41, 0.82, 3.9], [8.2, 1.51, 1.92], [3.26, 0.61, 4.49], [6.94, 7.66, 6.61], [6.02, 4.84, 1.54], [4.64, 5.07, 9.95], [2.29, 8.9, 8.24], [5.78, 1.22, 5.62], [5.8, 0.57, 0.48], [6.15, 8.5, 0.83], [2.45, 0.15, 1.99], [5.45, 7.93, 8.94], [3.13, 8.12, 3.57], [4.1, 9.43, 6.19], [9.93, 9.8, 3.27], [1.96, 3.53, 8.22], [6.54, 4.88, 7.35], [6.87, 9.98, 7.29], [7.37, 7.01, 9.63], [9.85, 5.19, 6.28], [3.11, 1.21, 6.78], [9.37, 6.22, 8.32], [3.92, 9.41, 0.38], [4.73, 6.24, 7.23], [10.15, 9.11, 5.57], [10.25, 6.58, 0.63], [8.8, 3.41, 0.62], [1.46, 4.79, 10.14], [3.61, 1.49, 0.22], [5.52, 2.92, 0.18], [5.84, 6.9, 3.58], [1.15, 0.7, 7.99], [1.73, 10.3, 10.11], [9.64, 8.82, 8.6], [7.27, 5.0, 3.53], [3.54, 4.76, 2.78], [8.17, 7.09, 2.88], [1.21, 5.17, 2.15], [6.64, 9.35, 5.03], [5.69, 1.64, 8.04], [2.3, 6.91, 0.79], [8.92, 2.71, 3.86], [9.32, 3.79, 8.14], [1.83, 5.86, 7.99], [6.01, 3.02, 3.16], [1.84, 3.61, 3.88], [0.18, 2.0, 1.47], [7.73, 1.9, 6.84], [2.26, 6.7, 5.27], [9.03, 0.73, 9.35], [0.78, 7.85, 3.75], [4.46, 4.06, 6.28], [5.13, 9.77, 2.49], [9.0, 8.98, 0.44]]}}, "density": {"method": "The volume that VASP's r²SCAN+rVV10 gave after the learned potential's quench.", "known_error": "It was 4% from the measured density (root mean square) in 45 oxide glasses and dense films.", "g_per_cm3": 2.8}, "thermal_conductivity": {"method": "Calculated by the harmonic theory of Allen and Feldman, in r²SCAN+rVV10 without spin, by our plane-wave PAW DFT code. That relaxed the cell's atoms again at its volume, to 0.003 eV/Å, and found its force constants by perturbation theory, at 500 eV and Γ. They were interpolated to 4×4×4 wavevectors, with the long-ranged forces of the Born charges. A mode's diffusivity sums its couplings to the others by the heat flux, and we gave that sum's delta function a Gaussian's standard deviation of 1.5 meV, which is four spacings of the lower half of the modes. The modes have Bose–Einstein statistics, and the structure is frozen at every temperature. Anharmonicity, the long free paths of sound waves, any electrons' heat and a film's interfaces are left out.", "known_error": "It usually reads low, and it failed its check on films. For about 55 bulk oxide glasses at room temperature, it gave a median 0.8 of the measured value, and 0.65 to 1.1 for eight in ten. About a quarter of those were measured as diffusivities, which we multiplied by our own heat capacities. For 19 oxide and nitride films the median was 0.8 too, but that range was 0.5 to 1.6, and it predicted the changes between one laboratory's films no better than assuming none. In–Zn and In–Ga–Zn oxides read 0.45 to 0.75, and no oxide of Hf or Zr could be checked. Other temperatures are nearly unchecked, and the cold values can be much lower still, as Si₃N₄'s was at 100 K.", "at_300_k_w_per_m_k": 0.721, "along_x_y_and_z_at_300_k_w_per_m_k": [0.678, 0.696, 0.789], "by_temperature_w_per_m_k": {"100 K": 0.424, "150 K": 0.556, "200 K": 0.633, "250 K": 0.684, "300 K": 0.721, "400 K": 0.772, "500 K": 0.806, "600 K": 0.83}}, "dielectric_response": {"method": "Perturbation theory in r²SCAN+rVV10 by our DFT code, on a shifted 2×2×2 mesh, with the ions' part from the harmonic modes at Γ. One soft mode can dominate that part in a cell.", "known_error": "These weren't themselves checked against measurements. In 356 oxide cells both constants were a median 2% above those of a method in VASP, whose static constant erred by about 25% against measured oxides. That one was 1.6 to 1.8 times too high for five of nine films with much La or Zr, and only 0.4 to 0.6 of the four highest measured constants, those of Nb₂O₅, SrTa₂O₆, LaLuO₃ and a bismuth borate.", "electronic_dielectric_constant": 2.77, "static_dielectric_constant": 9.29, "mean_born_charges_e": {"Al": 2.75, "B": 2.14, "Ca": 2.39, "O": -1.74}}, "run_times": ["r²SCAN+rVV10 relaxation, perturbation theory with a field and Allen–Feldman sums in our DFT code (97 atoms): 369 s on 16 vCPUs (AMD EPYC)."]}